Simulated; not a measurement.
{"formula": "Sr5PtAg", "space_group": "P2_1/m", "property": "orbital make-up of the electronic states", "method": {"name": "r²SCAN, with Löwdin's projections of the states", "program": "our DFT code", "known_error": "In our tests on 61 crystals, our DFT code and VASP agreed within 0.05 eV on a centre and 1 point on a share nine times in ten, but another choice of orbitals often changes a share by 10 to 60% of itself, and typically moves a centre by 0.1 eV, or by 0.3 for an early metal's d and 0.7 for a metal's p."}, "notes": ["Our DFT code projects the states on free atoms' orbitals, made orthogonal by Löwdin's method, and our own script averages over energy, so counts and shares are approximate.", "A shell's centre is the mean energy of the middle 80% of its filled states, over all its element's atoms, and its marks are the means around their 10% and 90% points. Its count includes its share of the bonds, so a formally empty shell has one too.", "Energies are from the Fermi level, and states are counted down to −12 eV. A shell may have gaps between its marks, so its centre is a mean and needn't be a level. Weight in a distant band can pull a mark far out, and the centre too.", "Densities of states are of both spins, and are converged to about 5%, except beside narrow peaks and in dips. Those at the Fermi level are averaged over about 0.1 eV, so beside a steep edge they take in its tail.", "The rest of the states lies in shells that aren't named, such as most elements' outer s, or in no orbital, as between the atoms. Most metals' empty p shells aren't projected on, so their neighbours' counts and shares take in part of that weight.", "The empty d shell of Sr is projected on for the shares, and not for the counts.", "The d shell of Sr is wide enough to take in part of the neighbours' states, so its weight at the Fermi level can be too high.", "These states are calculated without spin–orbit coupling, which would split Pt 5d."], "values": {"filled_shells": {"Pt 5d": {"electrons_per_atom": 9.6, "centre_eV": -2.88, "lower_mark_eV": -3.0, "upper_mark_eV": -2.7}, "Ag 4d": {"electrons_per_atom": 9.9, "centre_eV": -5.03, "lower_mark_eV": -5.1, "upper_mark_eV": -4.9}}, "states_at_the_fermi_level_per_eV_per_atom": 0.71, "mean_states_per_eV_per_atom_in_ranges_from_the_fermi_level": {"−1.5 to 0 eV": 0.56, "−0.3 to 0 eV": 0.58, "0 to 0.3 eV": 0.84, "0 to 1.5 eV": 0.99}, "shares_at_the_fermi_level_percent": {"Sr 4d": 70, "Pt 5d": 2, "Ag 4d": 1, "the rest": 28}, "states_at_the_fermi_level_per_eV_per_atom_of_its_element": {"Sr 4d": 0.7, "Pt 5d": 0.087, "Ag 4d": 0.026}}, "structure": {"cell": {"a": 8.666, "b": 4.599, "c": 14.067, "beta": 92.23}, "sites": [["Sr", "2e", 0.0665, 0.25, 0.1617], ["Sr", "2e", 0.3469, 0.25, 0.7823], ["Sr", "2e", 0.3613, 0.25, 0.3678], ["Sr", "2e", 0.6669, 0.25, 0.98], ["Sr", "2e", 0.8545, 0.25, 0.428], ["Pt", "2e", 0.439, 0.25, 0.1503], ["Ag", "2e", 0.9358, 0.25, 0.666]], "relaxed_in": "r²SCAN", "starting_structure": "a calculated one from the Alexandria database"}, "ground_state": {"method": "r²SCAN", "program": "our DFT code", "energy_above_hull_meV_per_atom": 59, "magnetic_order": "none"}, "notes_on_the_results": {"notes": ["Within 1.5 eV of the Fermi level the density of states, per eV and atom and averaged over about 0.1 eV, is highest (1.33) at the upper end of that range. Within 1.5 eV of the Fermi level it is lowest (0.35) at the lower end of that range."]}, "run_times": {"this_property": ["Our DFT code, r²SCAN single point with density of states, 2 runs (14 atoms, 96 k-points, 560-point k-mesh for the density of states): 77 s to 1.8 min each on 16 vCPUs.", "Of these, the runs added for the analysis of the shells (methods run: r²SCAN) used 28 vCPU-minutes.", "Of these, the runs added for the analysis of the Fermi level (methods run: r²SCAN) used 21 vCPU-minutes.", "A calculation may also rest on runs that weren't added for it."]}}